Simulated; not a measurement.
{"formula": "ScNiSb", "space_group": "F-43m", "property": "shifts of the vibrations at Γ with pressure", "method": {"name": "harmonic modes at Γ, from force constants by perturbation theory in r²SCAN, in cells with 1% less and more volume, with the shape and atoms relaxed", "program": "The DFT code, with our own scripts for the modes and their slopes", "known_error": "In our tests on 14 insulators without moments, half of 62 measured slopes, all under 10 cm⁻¹ per GPa, were met within 0.4, and nine in ten within 1.1."}, "notes": ["A Grüneisen parameter is −d ln ν/d ln V, and a slope is that times the frequency over the bulk modulus, both at zero pressure and 0 K.", "Polar modes are taken at their transverse frequencies.", "In our tests, two codes' Grüneisen parameters differed by up to 0.15 for lines above 170 cm⁻¹, and mostly by up to 0.4 for those from 90 to 150, and none under 90 was compared.", "The values leave out spin–orbit coupling."], "caution": "The crystal's structure or ground state is in some doubt; see the notes after the results.", "structure": {"cell": {"a": 6.077}, "sites": [["Sc", "4a", 0, 0, 0], ["Ni", "4c", 0.25, 0.25, 0.25], ["Sb", "4b", 0.5, 0.5, 0.5]], "relaxed_in": "r²SCAN", "starting_structure": "a calculated one from the Materials Project"}, "values": {"highest_mode_slope_cm-1_per_GPa": 4.0, "highest_mode_gruneisen_parameter": 1.83, "least_gruneisen_parameter_of_modes_from_50_cm-1": 1.83, "modes": [{"frequency_cm-1": 200, "symmetry": "T2", "allowed_in": "Raman and infrared", "gruneisen_parameter": 1.88, "slope_cm-1_per_GPa": 3.3, "kinetic_energy_and_motion": "Ni 57%, Sb 40%; stretches Ni–Sb"}, {"frequency_cm-1": 244, "symmetry": "T2", "allowed_in": "Raman and infrared", "gruneisen_parameter": 1.83, "slope_cm-1_per_GPa": 4.0, "kinetic_energy_and_motion": "Sc 77%, Ni 16%"}], "bulk_modulus_GPa": 113}, "ground_state": {"method": "r²SCAN", "program": "dft", "energy_above_hull_meV_per_atom": 0, "magnetic_order": "none"}, "notes_on_the_results": {"notes": ["A separate calculation of its harmonic spectrum, by frozen waves, found no imaginary mode at its own wavevectors.", "The remaining notes are on the crystal's structure and ground state.", "Without spin–orbit coupling, a narrow gap in r²SCAN of a compound of Sb, Te, Hg or Tl can be too wide as well as too narrow."]}, "run_times": {"this_property": ["r²SCAN relaxation in a fixed cell, 3 runs (3 atoms, 9×9×9 k-mesh, 1 step): 11 s each on 4 vCPUs (Intel Xeon), summing to 33 s.", "r²SCAN DFPT Γ-point phonons with their ground state, 3 runs (3 atoms, 7×7×7 k-mesh): 21 to 22 s each on 4 vCPUs (Intel Xeon), summing to 64 s.", "Together these used 6.5 vCPU-minutes."]}}